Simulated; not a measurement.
{"formula": "SrInSi", "space_group": "C2/m", "property": "optical response and colour of a metal", "method": {"name": "r²SCAN", "program": "dft", "known_error": "In our tests on 21 metals, its reflectance near 633 nm missed the measured one by 4 percentage points in the median, but by 19 to 28 in copper, TiN and AuAl₂, and in an earlier test by 38 in VN."}, "notes": ["The spectrum is that of independent particles, without local fields or spin–orbit coupling. The free electrons' damping isn't calculated, but taken as 0.1 eV. The transitions between bands are smeared by 0.1 eV, and their lifetimes, which would smooth peaks and dips, are left out.", "A reflectance is a flat surface's at normal incidence, and the colour is that of its mirror reflection in daylight. They and ε are means over polarisations. The film is free-standing and has that mean ε, and the sunlight is AM1.5G. The sphere is far smaller than the wavelength, and a value for a range is a mean over photon energy. The dip is the lowest clear local minimum from 390 to 750 nm, and its place is only rough.", "The lowest plasmon is taken as the first energy at which ε₁ rises through zero with an ε₂ under 2, or under 5 if that zero is sharp. The strongest peak of energy loss can lie far higher. Over 8 eV ε₁ often grazes zero, so the plasmon can be many eV wide, and another zero could have counted. Its energy hasn't been tested against measurement."], "values": {"unscreened_plasma_energy_of_free_electrons_eV": 4.21, "least_unscreened_plasma_energy_over_polarisations_eV": 3.32, "polarisation_of_plasmon_and_onset": "in the direction in which the crystal conducts best", "lowest_plasmon_eV": 12.12, "interband_onset_eV": null, "reflectance_percent": {"450 nm": 41, "550 nm": 43, "633 nm": 47, "650 nm": 49}, "permittivity_at_633_nm": {"ε1": -0.21, "ε2": 12}, "dip_in_reflectance": {"wavelength_nm": 500, "reflectance_percent": 40}, "interband_ε2": {"0.5 eV": 42, "0.75 eV": 25, "1 eV": 19, "1.25 eV": 16, "1.5 eV": 14, "2 eV": 12, "3 eV": 12, "5 eV": 6.0}, "plasmonic_quality_−ε1/ε2_at_633_nm": 0.02, "colour_CIELAB": {"L*": 72, "a*": 4, "b*": 3, "C*": 5}, "sunlight_absorbed_by_an_opaque_piece_percent": 47, "daylight_through_a_10_nm_film_percent": 37, "width_of_hyperbolic_range_eV": 0.0, "absorption_of_a_small_sphere_in_water_um2_per_um3": {"400 to 700 nm": 18, "700 to 1350 nm": 8.1}, "mean_interband_ε2_from_800_to_2500_nm": 21}, "structure": {"cell": {"a": 16.409, "b": 4.951, "c": 4.011, "beta": 104.03}, "sites": [["Sr", "4i", 0.1077, 0, 0.3536], ["In", "4i", 0.2932, 0, 0.0855], ["Si", "4i", 0.4588, 0, 0.2098]], "relaxed_in": "r²SCAN", "starting_structure": "a calculated one from the Alexandria database"}, "ground_state": {"method": "r²SCAN", "program": "dft", "energy_above_hull_meV_per_atom": 54, "magnetic_order": "none"}, "notes_on_the_results": {"notes": ["The free electrons' plasma energy is 4.21 eV (5.5 along c, 3.5 perpendicular to the bc plane and 3.3 along b). The plasmon is given for light polarised in the direction in which the crystal conducts best. That polarisation's ε₁ first rises through zero at 2.48 eV, but with an ε₂ of 7.2 that is too damped to count as a plasmon. The lowest zero that is sharp, or has little loss, is the plasmon at 12.12 eV.", "Up to 8 eV, the mean ε₂ of the transitions between bands has a local peak of 14 at 3.3 eV. For light polarised in the direction in which the crystal conducts best, the ε₂ of the transitions between bands is already over 1 at 0.3 eV, the lowest energy that is looked at, so no onset is given. A clear window, in which it stays under 1 just above the plasmon, is looked for only where the plasmon lies under 5 eV.", "At 633 nm, by axis, ε is −4.5 + 9.8i at 10° from c, 0.05 + 17i nearly perpendicular to the bc plane and 3.8 + 10i along b. Depending on the polarisation, the reflectance runs from 38 to 53%, a contrast of 15 points.", "The absorption of a small sphere of it in water has no strong, clear peak between 0.5 and 5 eV, but rises to 88 μm² per μm³ by 5 eV. The sphere's plasmon needs ε₁ near −3.5 and a small ε₂.", "From 1.25 eV to 2.47 eV, ε₁ is negative for one polarisation and positive for another, and that is the widest of several such stretches. But to count as hyperbolic it has to be larger in size than ε₂ in both, and no such range is 0.05 eV wide. Within that stretch it comes nearest at 2.04 eV, where ε is −4.0 + 9.5i at 13° from c and 4.4 + 11i along b."]}, "run_times": {"this_property": ["r²SCAN single point with independent-particle optics (6 atoms, 405 k-points, 82 bands, k·p interpolation between the k-points): 91 s on 4 vCPUs (Intel Xeon)."]}}